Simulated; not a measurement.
{"formula": "Hf2CAs", "space_group": "P6_3/mmc", "property": "relaxed structure and formation energy", "method": {"name": "r²SCAN", "program": "dft", "known_error": "On compounds other than oxides and halides in our tests, it missed measured formation enthalpies by 0.06 eV per atom and volumes by 1.6% on average. Its competing phases and elements may have used any of our builds. Put on one zero, their energies agreed within 0.13 meV per atom in nine of ten, but about one magnetic run in fifty ended in another state."}, "notes": ["A learned potential took the relaxation's first steps, and DFT finished it. No distortion of lower symmetry was looked for, except any that an order of spins or orbitals brings, so the crystal may be unstable against one.", "The values with spin–orbit coupling rest on a further run, with no atom moved. All the others leave it out.", "The hull is built from a list of measured and predicted phases of these elements, in the same method. Most of those were relaxed by a learned potential and then loosely by DFT, which in a few left the potential's cell as it was.", "In our tests the cohesive energies of 22 transition metals missed by 0.4 eV per atom on average, and a compound carries its elements' errors in proportion.", "The states at the Fermi level are averaged over about 0.1 eV.", "Our list of phases has no other structure of this formula, so none was compared."], "values": {"formation_energy_eV_per_atom": -1.103, "energy_above_hull_meV_per_atom": 20, "cohesive_energy_eV_per_atom": 6.9, "band_gap_eV": 0.0, "states_at_fermi_level_per_eV_per_atom": 0.46, "unenhanced_sommerfeld_coefficient_mJ_per_K2_per_mol_of_atoms": 1.08, "density_g_per_cm3": 11.64, "volume_Å3_per_atom": 15.84, "magnetic_order": "none", "formation_energy_with_spin_orbit_eV_per_atom": -1.102, "band_gap_with_spin_orbit_eV": 0.0, "states_at_fermi_level_with_spin_orbit_per_eV_per_atom": 0.46, "dimensions_of_bonding": 3, "is_polar": false, "nearest_neighbours_Å": {"Hf–C": 2.34, "Hf–As": 2.71}, "neighbours": {"Hf": "3 C at 2.34 Å, 3 As at 2.71 Å and 10 Hf (3 at 3.17, 6 at 3.45 and 1 at 3.68 Å) [HfC₃As₃ octahedron, angles 79 to 95°]", "C": "6 Hf at 2.34 Å", "As": "6 Hf at 2.71 Å"}, "lowest_mixture_of_other_formulas": [{"formula": "Hf3C2As", "space_group": "P6_3/mmc", "share_of_atoms": 0.75, "formation_energy_eV_per_atom": -1.114, "structure_is_from": "OQMD"}, {"formula": "HfAs", "space_group": "P6_3/mmc", "share_of_atoms": 0.25, "formation_energy_eV_per_atom": -1.151, "structure_is_from": "the Materials Project"}], "energy_above_that_mixture_meV_per_atom": 20}, "structure": {"cell": {"a": 3.449, "c": 12.3}, "sites": [["Hf", "4f", "1/3", "2/3", 0.6002], ["C", "2a", 0, 0, 0], ["As", "2c", "1/3", "2/3", 0.25]], "relaxed_in": "r²SCAN", "before_relaxation": {"source": "a calculated one, made by putting other elements into a structure from the Materials Project or the Crystallography Open Database and relaxing it with the learned potential PET-OMat", "space_group": "P6_3/mmc", "cell": {"a": 3.434, "c": 12.436}, "sites": [["Hf", "4f", "1/3", "2/3", 0.5993], ["C", "2a", 0, 0, 0], ["As", "2c", "1/3", "2/3", 0.25]]}}, "notes_on_the_results": {"notes": ["Through its 3 C and 3 As, Hf shares a face with 1 Hf, edges with 9 Hf, and corners with 9 Hf (Hf–C/As–Hf 137 to 180°).", "The formation energy is relative to hcp Hf, graphite and black As (not its usual form).", "The relaxed crystal is itself among the listed phases, one from Alexandria.", "No lower state came from starting with parallel spins."]}, "run_times": {"relaxation_and_ground_state": ["r²SCAN single point, 5 runs (8 atoms): from 7 s (98 k-points, spin-polarised) to 12 s (300 k-points, light settings) on 4 vCPUs, summing to 44 s.", "r²SCAN relaxation, 2 runs (8 atoms): 10 s (363 k-points, 6 steps) and 20 s (784 k-points, 4 steps) on 4 vCPUs (Intel Xeon 6975P-C).", "r²SCAN single point with band energies (8 atoms, 576 k-points, bands at 180 k-points): 17 s on 4 vCPUs (Intel Xeon 6975P-C).", "r²SCAN single point with density of states (8 atoms, 243 k-points, 1,944-point k-mesh for the density of states): 11 s on 4 vCPUs (AMD EPYC 9R45).", "r²SCAN+SOC single point with density of states (8 atoms, 243 k-points, 1,944-point k-mesh for the density of states): 14 s on 16 vCPUs (AMD EPYC).", "Together these used 11 vCPU-minutes."]}}